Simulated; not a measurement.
{"formula": "BaCaB2O5", "space_group": "P2_1/c", "property": "infrared spectrum", "method": {"name": "r²SCAN, from the harmonic vibrations at Γ and the Born charges", "program": "dft", "known_error": "In our tests of r²SCAN on 200 measured infrared and Raman lines of 41 crystals, half of the frequencies were within 1.6% and nine in ten within 7%, soft ones worst, but no intensity was compared with a measurement."}, "notes": ["By symmetry, the optical modes are 54Ag + 54Bg, seen in Raman spectra alone; and 53Au + 52Bu, seen in infrared spectra alone.", "Only a few kinds of bond are examined in naming a mode's motion, so it may also stretch others.", "The lines are at their harmonic, transverse frequencies, and a negative one is imaginary. Stability away from Γ wasn't calculated. Intensities are areas, averaged over directions and for a mole of the formula as it's written. A relative one has the largest as 100, and is null where symmetry forbids the line. Brackets give the direction of the field that is absorbed. Only the main shares of the kinetic energy are given.", "The remaining notes are on the crystal's structure and ground state.", "The gap in r²SCAN is typically 20 to 30% too narrow, by our tests."], "caution": "Some of these results are doubtful; see the notes after them.", "structure": {"cell": {"a": 6.564, "b": 20.587, "c": 8.223, "beta": 117.02}, "sites": [["Ba", "4e", 0.0077, 0.2212, 0.2684], ["Ba", "4e", 0.4778, 0.0313, 0.2383], ["Ca", "4e", 0.011, 0.5853, 0.7682], ["Ca", "4e", 0.4954, 0.1635, 0.7484], ["B", "4e", 0.1346, 0.5585, 0.4253], ["B", "4e", 0.1453, 0.0652, 0.4075], ["B", "4e", 0.3472, 0.6911, 0.0847], ["B", "4e", 0.3715, 0.1877, 0.0827], ["O", "4e", 0.0481, 0.0908, 0.2228], ["O", "4e", 0.1614, 0.1072, 0.5393], ["O", "4e", 0.2171, 0.5851, 0.5943], ["O", "4e", 0.2191, 0.5031, 0.389], ["O", "4e", 0.2291, 0.0042, 0.4314], ["O", "4e", 0.273, 0.7471, 0.5762], ["O", "4e", 0.2813, 0.2438, 0.1077], ["O", "4e", 0.2913, 0.1548, 0.9225], ["O", "4e", 0.3225, 0.6546, 0.9403], ["O", "4e", 0.4412, 0.6599, 0.2614]], "relaxed_in": "r²SCAN", "starting_structure": "a calculated one from the Materials Project"}, "values": {"infrared_active_lines": 105, "strongest_line_cm-1": 1091, "its_intensity_km_per_mol": 1618, "total_intensity_km_per_mol": 6531, "highest_polar_longitudinal_frequency_cm-1": 1471, "lines": [{"frequency_cm-1": -25, "symmetry": "Bg", "relative_intensity": null, "raman_active": true, "kinetic_energy": "O 68%, Ba 17%"}, {"frequency_cm-1": 15, "symmetry": "Au (∥ b)", "relative_intensity": 0, "raman_active": false, "kinetic_energy": "O 52%, Ba 37%"}, {"frequency_cm-1": 34, "symmetry": "Ag", "relative_intensity": null, "raman_active": true, "kinetic_energy": "Ba 43%, O 36%"}, {"frequency_cm-1": 36, "symmetry": "Au (∥ b)", "relative_intensity": 0, "raman_active": false, "kinetic_energy": "Ba 55%, O 28%"}, {"frequency_cm-1": 38, "symmetry": "Ag", "relative_intensity": null, "raman_active": true, "kinetic_energy": "Ba 54%, O 28%"}, {"frequency_cm-1": 44, "symmetry": "Au (∥ b)", "relative_intensity": 0, "raman_active": false, "kinetic_energy": "Ba 45%, O 38%"}, {"frequency_cm-1": 49, "symmetry": "Bu (⊥ b)", "relative_intensity": 0, "raman_active": false, "kinetic_energy": "Ba 56%, O 36%"}, {"frequency_cm-1": 61, "symmetry": "Ag", "relative_intensity": null, "raman_active": true, "kinetic_energy": "Ba 76%, O 21%"}, {"frequency_cm-1": 65, "symmetry": "Bu (⊥ b)", "relative_intensity": 0, "raman_active": false, "kinetic_energy": "Ba 77%, O 17%"}, {"frequency_cm-1": 66, "symmetry": "Bg", "relative_intensity": null, "raman_active": true, "kinetic_energy": "Ba 73%, O 20%"}, {"frequency_cm-1": 70, "symmetry": "Bu (⊥ b)", "relative_intensity": 0, "raman_active": false, "kinetic_energy": "Ba 62%, O 31%"}, {"frequency_cm-1": 71, "symmetry": "Ag", "relative_intensity": null, "raman_active": true, "kinetic_energy": "Ba 78%"}, {"frequency_cm-1": 72, "symmetry": "Au (∥ b)", "relative_intensity": 0, "raman_active": false, "kinetic_energy": "Ba 57%, O 34%"}, {"frequency_cm-1": 73, "symmetry": "Bg", "relative_intensity": null, "raman_active": true, "kinetic_energy": "Ba 70%, O 22%"}, {"frequency_cm-1": 74, "symmetry": "Bu (⊥ b)", "relative_intensity": 0, "raman_active": false, "kinetic_energy": "Ba 85%"}, {"frequency_cm-1": 78, "symmetry": "Bg", "relative_intensity": null, "raman_active": true, "kinetic_energy": "Ba 66%, O 25%"}, {"frequency_cm-1": 78, "symmetry": "Ag", "relative_intensity": null, "raman_active": true, "kinetic_energy": "Ba 80%, O 17%"}, {"frequency_cm-1": 81, "symmetry": "Bg", "relative_intensity": null, "raman_active": true, "kinetic_energy": "Ba 77%, O 18%"}, {"frequency_cm-1": 83, "symmetry": "Ag", "relative_intensity": null, "raman_active": true, "kinetic_energy": "O 42%, Ba 42%"}, {"frequency_cm-1": 86, "symmetry": "Au (∥ b)", "relative_intensity": 2, "raman_active": false, "kinetic_energy": "Ba 54%, O 35%"}, {"frequency_cm-1": 93, "symmetry": "Au (∥ b)", "relative_intensity": 0, "raman_active": false, "kinetic_energy": "Ba 67%, O 24%"}, {"frequency_cm-1": 94, "symmetry": "Ag", "relative_intensity": null, "raman_active": true, "kinetic_energy": "Ba 71%, O 21%"}, {"frequency_cm-1": 95, "symmetry": "Bg", "relative_intensity": null, "raman_active": true, "kinetic_energy": "Ba 74%, O 17%"}, {"frequency_cm-1": 98, "symmetry": "Bu (⊥ b)", "relative_intensity": 1, "raman_active": false, "kinetic_energy": "Ba 59%, O 33%"}, {"frequency_cm-1": 102, "symmetry": "Au (∥ b)", "relative_intensity": 0, "raman_active": false, "kinetic_energy": "Ba 69%, O 19%"}, {"frequency_cm-1": 103, "symmetry": "Bg", "relative_intensity": null, "raman_active": true, "kinetic_energy": "Ba 74%, O 15%"}, {"frequency_cm-1": 104, "symmetry": "Bg", "relative_intensity": null, "raman_active": true, "kinetic_energy": "O 38%, Ca 35%, Ba 24%"}, {"frequency_cm-1": 106, "symmetry": "Bu (⊥ b)", "relative_intensity": 0, "raman_active": false, "kinetic_energy": "O 69%, Ba 15%"}, {"frequency_cm-1": 111, "symmetry": "Ag", "relative_intensity": null, "raman_active": true, "kinetic_energy": "O 63%, Ba 18%"}, {"frequency_cm-1": 117, "symmetry": "Bg", "relative_intensity": null, "raman_active": true, "kinetic_energy": "O 77%"}, {"frequency_cm-1": 122, "symmetry": "Ag", "relative_intensity": null, "raman_active": true, "kinetic_energy": "O 49%, Ba 29%, Ca 16%"}, {"frequency_cm-1": 123, "symmetry": "Au (∥ b)", "relative_intensity": 0, "raman_active": false, "kinetic_energy": "O 36%, Ba 34%, Ca 24%"}, {"frequency_cm-1": 128, "symmetry": "Bg", "relative_intensity": null, "raman_active": true, "kinetic_energy": "O 50%, Ca 31%"}, {"frequency_cm-1": 128, "symmetry": "Au (∥ b)", "relative_intensity": 0, "raman_active": false, "kinetic_energy": "O 57%, Ba 31%"}, {"frequency_cm-1": 129, "symmetry": "Bu (⊥ b)", "relative_intensity": 3, "raman_active": false, "kinetic_energy": "Ba 43%, O 29%, Ca 22%"}, {"frequency_cm-1": 139, "symmetry": "Ag", "relative_intensity": null, "raman_active": true, "kinetic_energy": "O 50%, Ca 21%, Ba 18%"}, {"frequency_cm-1": 142, "symmetry": "Bu (⊥ b)", "relative_intensity": 0, "raman_active": false, "kinetic_energy": "O 64%"}, {"frequency_cm-1": 149, "symmetry": "Bu (⊥ b)", "relative_intensity": 2, "raman_active": false, "kinetic_energy": "O 45%, Ba 23%, Ca 23%"}, {"frequency_cm-1": 152, "symmetry": "Ag", "relative_intensity": null, "raman_active": true, "kinetic_energy": "O 65%"}, {"frequency_cm-1": 152, "symmetry": "Au (∥ b)", "relative_intensity": 0, "raman_active": false, "kinetic_energy": "O 58%, Ba 23%"}, {"frequency_cm-1": 160, "symmetry": "Bg", "relative_intensity": null, "raman_active": true, "kinetic_energy": "O 57%, Ba 24%"}, {"frequency_cm-1": 163, "symmetry": "Au (∥ b)", "relative_intensity": 0, "raman_active": false, "kinetic_energy": "O 59%, Ca 21%"}, {"frequency_cm-1": 164, "symmetry": "Bg", "relative_intensity": null, "raman_active": true, "kinetic_energy": "O 58%, Ba 23%"}, {"frequency_cm-1": 164, "symmetry": "Bu (⊥ b)", "relative_intensity": 1, "raman_active": false, "kinetic_energy": "O 63%, Ca 20%"}, {"frequency_cm-1": 165, "symmetry": "Ag", "relative_intensity": null, "raman_active": true, "kinetic_energy": "O 62%, Ba 20%"}, {"frequency_cm-1": 170, "symmetry": "Bu (⊥ b)", "relative_intensity": 2, "raman_active": false, "kinetic_energy": "O 64%, Ca 19%"}, {"frequency_cm-1": 173, "symmetry": "Au (∥ b)", "relative_intensity": 0, "raman_active": false, "kinetic_energy": "O 53%, Ba 22%, Ca 18%"}, {"frequency_cm-1": 175, "symmetry": "Ag", "relative_intensity": null, "raman_active": true, "kinetic_energy": "O 42%, Ca 35%, Ba 18%"}, {"frequency_cm-1": 176, "symmetry": "Bg", "relative_intensity": null, "raman_active": true, "kinetic_energy": "O 59%, Ca 19%"}, {"frequency_cm-1": 179, "symmetry": "Bu (⊥ b)", "relative_intensity": 0, "raman_active": false, "kinetic_energy": "O 66%, Ca 17%"}, {"frequency_cm-1": 182, "symmetry": "Au (∥ b)", "relative_intensity": 0, "raman_active": false, "kinetic_energy": "O 66%, Ca 17%"}, {"frequency_cm-1": 182, "symmetry": "Bg", "relative_intensity": null, "raman_active": true, "kinetic_energy": "Ca 47%, O 34%"}, {"frequency_cm-1": 183, "symmetry": "Ag", "relative_intensity": null, "raman_active": true, "kinetic_energy": "O 70%, Ca 23%"}, {"frequency_cm-1": 187, "symmetry": "Au (∥ b)", "relative_intensity": 0, "raman_active": false, "kinetic_energy": "O 62%, Ca 19%"}, {"frequency_cm-1": 189, "symmetry": "Bg", "relative_intensity": null, "raman_active": true, "kinetic_energy": "O 65%, Ca 22%"}, {"frequency_cm-1": 189, "symmetry": "Bu (⊥ b)", "relative_intensity": 0, "raman_active": false, "kinetic_energy": "O 54%, Ca 32%"}, {"frequency_cm-1": 193, "symmetry": "Bu (⊥ b)", "relative_intensity": 0, "raman_active": false, "kinetic_energy": "O 48%, Ca 39%"}, {"frequency_cm-1": 195, "symmetry": "Ag", "relative_intensity": null, "raman_active": true, "kinetic_energy": "O 66%, Ca 21%"}, {"frequency_cm-1": 199, "symmetry": "Bg", "relative_intensity": null, "raman_active": true, "kinetic_energy": "O 82%"}, {"frequency_cm-1": 199, "symmetry": "Bu (⊥ b)", "relative_intensity": 0, "raman_active": false, "kinetic_energy": "O 68%, Ca 20%"}, {"frequency_cm-1": 202, "symmetry": "Au (∥ b)", "relative_intensity": 0, "raman_active": false, "kinetic_energy": "O 68%, Ca 19%"}, {"frequency_cm-1": 204, "symmetry": "Ag", "relative_intensity": null, "raman_active": true, "kinetic_energy": "O 71%"}, {"frequency_cm-1": 204, "symmetry": "Bg", "relative_intensity": null, "raman_active": true, "kinetic_energy": "O 79%"}, {"frequency_cm-1": 209, "symmetry": "Ag", "relative_intensity": null, "raman_active": true, "kinetic_energy": "O 71%, Ca 20%"}, {"frequency_cm-1": 213, "symmetry": "Bu (⊥ b)", "relative_intensity": 6, "raman_active": false, "kinetic_energy": "O 83%", "motion": "turns B₂O₅ groups"}, {"frequency_cm-1": 215, "symmetry": "Au (∥ b)", "relative_intensity": 0, "raman_active": false, "kinetic_energy": "O 58%, Ca 32%"}, {"frequency_cm-1": 217, "symmetry": "Ag", "relative_intensity": null, "raman_active": true, "kinetic_energy": "O 61%, Ca 19%"}, {"frequency_cm-1": 219, "symmetry": "Au (∥ b)", "relative_intensity": 0, "raman_active": false, "kinetic_energy": "O 69%"}, {"frequency_cm-1": 224, "symmetry": "Au (∥ b)", "relative_intensity": 0, "raman_active": false, "kinetic_energy": "O 62%, Ca 29%"}, {"frequency_cm-1": 225, "symmetry": "Ag", "relative_intensity": null, "raman_active": true, "kinetic_energy": "O 79%, B 16%", "motion": "shifts B₂O₅ groups"}, {"frequency_cm-1": 225, "symmetry": "Bg", "relative_intensity": null, "raman_active": true, "kinetic_energy": "O 74%, Ca 17%", "motion": "turns B₂O₅ groups"}, {"frequency_cm-1": 229, "symmetry": "Bg", "relative_intensity": null, "raman_active": true, "kinetic_energy": "O 55%, Ca 34%"}, {"frequency_cm-1": 230, "symmetry": "Bu (⊥ b)", "relative_intensity": 0, "raman_active": false, "kinetic_energy": "O 78%", "motion": "turns B₂O₅ groups"}, {"frequency_cm-1": 235, "symmetry": "Bu (⊥ b)", "relative_intensity": 0, "raman_active": false, "kinetic_energy": "O 74%, B 16%"}, {"frequency_cm-1": 236, "symmetry": "Ag", "relative_intensity": null, "raman_active": true, "kinetic_energy": "O 67%, Ca 24%"}, {"frequency_cm-1": 237, "symmetry": "Au (∥ b)", "relative_intensity": 0, "raman_active": false, "kinetic_energy": "O 70%, Ca 21%"}, {"frequency_cm-1": 240, "symmetry": "Bg", "relative_intensity": null, "raman_active": true, "kinetic_energy": "O 82%"}, {"frequency_cm-1": 244, "symmetry": "Bg", "relative_intensity": null, "raman_active": true, "kinetic_energy": "O 86%"}, {"frequency_cm-1": 246, "symmetry": "Au (∥ b)", "relative_intensity": 0, "raman_active": false, "kinetic_energy": "O 87%"}, {"frequency_cm-1": 246, "symmetry": "Ag", "relative_intensity": null, "raman_active": true, "kinetic_energy": "O 90%", "motion": "bends B₂O₅ groups"}, {"frequency_cm-1": 247, "symmetry": "Bu (⊥ b)", "relative_intensity": 2, "raman_active": false, "kinetic_energy": "O 90%"}, {"frequency_cm-1": 259, "symmetry": "Ag", "relative_intensity": null, "raman_active": true, "kinetic_energy": "O 47%, Ca 45%"}, {"frequency_cm-1": 259, "symmetry": "Bg", "relative_intensity": null, "raman_active": true, "kinetic_energy": "Ca 63%, O 30%"}, {"frequency_cm-1": 260, "symmetry": "Ag", "relative_intensity": null, "raman_active": true, "kinetic_energy": "O 46%, Ca 45%"}, {"frequency_cm-1": 263, "symmetry": "Au (∥ b)", "relative_intensity": 7, "raman_active": false, "kinetic_energy": "Ca 54%, O 39%"}, {"frequency_cm-1": 266, "symmetry": "Bg", "relative_intensity": null, "raman_active": true, "kinetic_energy": "Ca 63%, O 29%"}, {"frequency_cm-1": 267, "symmetry": "Bu (⊥ b)", "relative_intensity": 2, "raman_active": false, "kinetic_energy": "Ca 51%, O 41%"}, {"frequency_cm-1": 270, "symmetry": "Au (∥ b)", "relative_intensity": 0, "raman_active": false, "kinetic_energy": "O 58%, Ca 37%"}, {"frequency_cm-1": 271, "symmetry": "Bg", "relative_intensity": null, "raman_active": true, "kinetic_energy": "O 69%, Ca 24%"}, {"frequency_cm-1": 271, "symmetry": "Bu (⊥ b)", "relative_intensity": 10, "raman_active": false, "kinetic_energy": "O 53%, Ca 42%"}, {"frequency_cm-1": 272, "symmetry": "Au (∥ b)", "relative_intensity": 3, "raman_active": false, "kinetic_energy": "O 49%, Ca 43%"}, {"frequency_cm-1": 273, "symmetry": "Ag", "relative_intensity": null, "raman_active": true, "kinetic_energy": "Ca 47%, O 46%"}, {"frequency_cm-1": 275, "symmetry": "Ag", "relative_intensity": null, "raman_active": true, "kinetic_energy": "Ca 49%, O 45%"}, {"frequency_cm-1": 276, "symmetry": "Bu (⊥ b)", "relative_intensity": 7, "raman_active": false, "kinetic_energy": "Ca 55%, O 40%"}, {"frequency_cm-1": 278, "symmetry": "Au (∥ b)", "relative_intensity": 6, "raman_active": false, "kinetic_energy": "O 55%, Ca 37%"}, {"frequency_cm-1": 279, "symmetry": "Bu (⊥ b)", "relative_intensity": 15, "raman_active": false, "kinetic_energy": "Ca 54%, O 40%"}, {"frequency_cm-1": 280, "symmetry": "Ag", "relative_intensity": null, "raman_active": true, "kinetic_energy": "O 61%, Ca 35%"}, {"frequency_cm-1": 282, "symmetry": "Bg", "relative_intensity": null, "raman_active": true, "kinetic_energy": "O 55%, Ca 42%"}, {"frequency_cm-1": 282, "symmetry": "Bu (⊥ b)", "relative_intensity": 0, "raman_active": false, "kinetic_energy": "O 59%, Ca 38%"}, {"frequency_cm-1": 287, "symmetry": "Ag", "relative_intensity": null, "raman_active": true, "kinetic_energy": "Ca 57%, O 40%"}, {"frequency_cm-1": 289, "symmetry": "Bu (⊥ b)", "relative_intensity": 4, "raman_active": false, "kinetic_energy": "O 80%", "motion": "bends B₂O₅ groups"}, {"frequency_cm-1": 289, "symmetry": "Au (∥ b)", "relative_intensity": 1, "raman_active": false, "kinetic_energy": "O 71%, Ca 20%", "motion": "bends B₂O₅ groups"}, {"frequency_cm-1": 290, "symmetry": "Bg", "relative_intensity": null, "raman_active": true, "kinetic_energy": "Ca 49%, O 48%"}, {"frequency_cm-1": 290, "symmetry": "Au (∥ b)", "relative_intensity": 1, "raman_active": false, "kinetic_energy": "Ca 54%, O 43%"}, {"frequency_cm-1": 302, "symmetry": "Bg", "relative_intensity": null, "raman_active": true, "kinetic_energy": "O 77%", "motion": "bends B₂O₅ groups"}, {"frequency_cm-1": 308, "symmetry": "Au (∥ b)", "relative_intensity": 4, "raman_active": false, "kinetic_energy": "O 71%, Ca 22%", "motion": "bends B₂O₅ groups"}, {"frequency_cm-1": 315, "symmetry": "Au (∥ b)", "relative_intensity": 0, "raman_active": false, "kinetic_energy": "O 69%, Ca 26%", "motion": "bends B₂O₅ groups"}, {"frequency_cm-1": 319, "symmetry": "Ag", "relative_intensity": null, "raman_active": true, "kinetic_energy": "O 77%, Ca 19%", "motion": "bends B₂O₅ groups"}, {"frequency_cm-1": 322, "symmetry": "Bg", "relative_intensity": null, "raman_active": true, "kinetic_energy": "O 92%", "motion": "bends B₂O₅ groups"}, {"frequency_cm-1": 323, "symmetry": "Bu (⊥ b)", "relative_intensity": 0, "raman_active": false, "kinetic_energy": "O 92%", "motion": "bends B₂O₅ groups"}, {"frequency_cm-1": 328, "symmetry": "Ag", "relative_intensity": null, "raman_active": true, "kinetic_energy": "O 85%", "motion": "bends B₂O₅ groups"}, {"frequency_cm-1": 332, "symmetry": "Bg", "relative_intensity": null, "raman_active": true, "kinetic_energy": "O 90%", "motion": "bends B₂O₅ groups"}, {"frequency_cm-1": 334, "symmetry": "Bu (⊥ b)", "relative_intensity": 0, "raman_active": false, "kinetic_energy": "O 87%", "motion": "bends B₂O₅ groups"}, {"frequency_cm-1": 334, "symmetry": "Ag", "relative_intensity": null, "raman_active": true, "kinetic_energy": "O 87%", "motion": "bends B₂O₅ groups"}, {"frequency_cm-1": 341, "symmetry": "Au (∥ b)", "relative_intensity": 0, "raman_active": false, "kinetic_energy": "O 98%", "motion": "bends B₂O₅ groups"}, {"frequency_cm-1": 348, "symmetry": "Bg", "relative_intensity": null, "raman_active": true, "kinetic_energy": "Ca 44%, O 44%"}, {"frequency_cm-1": 348, "symmetry": "Bu (⊥ b)", "relative_intensity": 0, "raman_active": false, "kinetic_energy": "O 45%, Ca 43%"}, {"frequency_cm-1": 429, "symmetry": "Bg", "relative_intensity": null, "raman_active": true, "kinetic_energy": "O 88%", "motion": "bends B₂O₅ groups"}, {"frequency_cm-1": 430, "symmetry": "Ag", "relative_intensity": null, "raman_active": true, "kinetic_energy": "O 87%", "motion": "bends B₂O₅ groups"}, {"frequency_cm-1": 431, "symmetry": "Bu (⊥ b)", "relative_intensity": 0, "raman_active": false, "kinetic_energy": "O 87%", "motion": "bends B₂O₅ groups"}, {"frequency_cm-1": 432, "symmetry": "Au (∥ b)", "relative_intensity": 0, "raman_active": false, "kinetic_energy": "O 88%", "motion": "bends B₂O₅ groups"}, {"frequency_cm-1": 433, "symmetry": "Ag", "relative_intensity": null, "raman_active": true, "kinetic_energy": "O 88%", "motion": "bends B₂O₅ groups"}, {"frequency_cm-1": 442, "symmetry": "Bu (⊥ b)", "relative_intensity": 0, "raman_active": false, "kinetic_energy": "O 87%", "motion": "bends B₂O₅ groups"}, {"frequency_cm-1": 443, "symmetry": "Bg", "relative_intensity": null, "raman_active": true, "kinetic_energy": "O 86%", "motion": "bends B₂O₅ groups"}, {"frequency_cm-1": 450, "symmetry": "Au (∥ b)", "relative_intensity": 0, "raman_active": false, "kinetic_energy": "O 86%", "motion": "bends B₂O₅ groups"}, {"frequency_cm-1": 489, "symmetry": "Bu (⊥ b)", "relative_intensity": 1, "raman_active": false, "kinetic_energy": "O 84%", "motion": "bends B₂O₅ groups"}, {"frequency_cm-1": 489, "symmetry": "Ag", "relative_intensity": null, "raman_active": true, "kinetic_energy": "O 84%", "motion": "bends B₂O₅ groups"}, {"frequency_cm-1": 491, "symmetry": "Au (∥ b)", "relative_intensity": 0, "raman_active": false, "kinetic_energy": "O 85%", "motion": "bends B₂O₅ groups"}, {"frequency_cm-1": 491, "symmetry": "Bu (⊥ b)", "relative_intensity": 0, "raman_active": false, "kinetic_energy": "O 85%", "motion": "bends B₂O₅ groups"}, {"frequency_cm-1": 492, "symmetry": "Au (∥ b)", "relative_intensity": 0, "raman_active": false, "kinetic_energy": "O 84%", "motion": "bends B₂O₅ groups"}, {"frequency_cm-1": 492, "symmetry": "Bg", "relative_intensity": null, "raman_active": true, "kinetic_energy": "O 84%", "motion": "bends B₂O₅ groups"}, {"frequency_cm-1": 494, "symmetry": "Ag", "relative_intensity": null, "raman_active": true, "kinetic_energy": "O 85%", "motion": "bends B₂O₅ groups"}, {"frequency_cm-1": 494, "symmetry": "Bg", "relative_intensity": null, "raman_active": true, "kinetic_energy": "O 85%", "motion": "bends B₂O₅ groups"}, {"frequency_cm-1": 593, "symmetry": "Bu (⊥ b)", "relative_intensity": 10, "raman_active": false, "kinetic_energy": "O 82%, B 18%", "motion": "bends B₂O₅ groups"}, {"frequency_cm-1": 594, "symmetry": "Ag", "relative_intensity": null, "raman_active": true, "kinetic_energy": "O 81%, B 18%", "motion": "bends B₂O₅ groups"}, {"frequency_cm-1": 596, "symmetry": "Au (∥ b)", "relative_intensity": 0, "raman_active": false, "kinetic_energy": "O 81%, B 18%", "motion": "bends B₂O₅ groups"}, {"frequency_cm-1": 598, "symmetry": "Bu (⊥ b)", "relative_intensity": 0, "raman_active": false, "kinetic_energy": "O 81%, B 19%", "motion": "bends B₂O₅ groups"}, {"frequency_cm-1": 598, "symmetry": "Bg", "relative_intensity": null, "raman_active": true, "kinetic_energy": "O 83%, B 17%", "motion": "bends B₂O₅ groups"}, {"frequency_cm-1": 599, "symmetry": "Au (∥ b)", "relative_intensity": 0, "raman_active": false, "kinetic_energy": "O 82%, B 17%", "motion": "bends B₂O₅ groups"}, {"frequency_cm-1": 601, "symmetry": "Ag", "relative_intensity": null, "raman_active": true, "kinetic_energy": "O 82%, B 17%", "motion": "bends B₂O₅ groups"}, {"frequency_cm-1": 601, "symmetry": "Bg", "relative_intensity": null, "raman_active": true, "kinetic_energy": "O 82%, B 17%", "motion": "bends B₂O₅ groups"}, {"frequency_cm-1": 634, "symmetry": "Ag", "relative_intensity": null, "raman_active": true, "kinetic_energy": "O 83%, B 16%", "motion": "bends B₂O₅ groups"}, {"frequency_cm-1": 635, "symmetry": "Bg", "relative_intensity": null, "raman_active": true, "kinetic_energy": "O 83%, B 17%", "motion": "bends B₂O₅ groups"}, {"frequency_cm-1": 639, "symmetry": "Au (∥ b)", "relative_intensity": 0, "raman_active": false, "kinetic_energy": "O 83%, B 17%", "motion": "bends B₂O₅ groups"}, {"frequency_cm-1": 640, "symmetry": "Bu (⊥ b)", "relative_intensity": 0, "raman_active": false, "kinetic_energy": "O 83%, B 17%", "motion": "bends B₂O₅ groups"}, {"frequency_cm-1": 642, "symmetry": "Bu (⊥ b)", "relative_intensity": 0, "raman_active": false, "kinetic_energy": "O 82%, B 18%", "motion": "bends B₂O₅ groups"}, {"frequency_cm-1": 642, "symmetry": "Ag", "relative_intensity": null, "raman_active": true, "kinetic_energy": "O 81%, B 19%", "motion": "bends B₂O₅ groups"}, {"frequency_cm-1": 648, "symmetry": "Bg", "relative_intensity": null, "raman_active": true, "kinetic_energy": "O 82%, B 17%", "motion": "bends B₂O₅ groups"}, {"frequency_cm-1": 648, "symmetry": "Au (∥ b)", "relative_intensity": 0, "raman_active": false, "kinetic_energy": "O 82%, B 18%", "motion": "bends B₂O₅ groups"}, {"frequency_cm-1": 731, "symmetry": "Bu (⊥ b)", "relative_intensity": 6, "raman_active": false, "kinetic_energy": "B 76%, O 24%", "motion": "bends B₂O₅ groups"}, {"frequency_cm-1": 731, "symmetry": "Au (∥ b)", "relative_intensity": 0, "raman_active": false, "kinetic_energy": "B 75%, O 25%", "motion": "bends B₂O₅ groups"}, {"frequency_cm-1": 733, "symmetry": "Ag", "relative_intensity": null, "raman_active": true, "kinetic_energy": "B 75%, O 25%", "motion": "bends B₂O₅ groups"}, {"frequency_cm-1": 734, "symmetry": "Bg", "relative_intensity": null, "raman_active": true, "kinetic_energy": "B 73%, O 27%", "motion": "bends B₂O₅ groups"}, {"frequency_cm-1": 735, "symmetry": "Au (∥ b)", "relative_intensity": 3, "raman_active": false, "kinetic_energy": "B 75%, O 25%", "motion": "bends B₂O₅ groups"}, {"frequency_cm-1": 738, "symmetry": "Bu (⊥ b)", "relative_intensity": 0, "raman_active": false, "kinetic_energy": "B 75%, O 25%", "motion": "bends B₂O₅ groups"}, {"frequency_cm-1": 743, "symmetry": "Ag", "relative_intensity": null, "raman_active": true, "kinetic_energy": "B 69%, O 31%", "motion": "bends B₂O₅ groups"}, {"frequency_cm-1": 743, "symmetry": "Bg", "relative_intensity": null, "raman_active": true, "kinetic_energy": "B 69%, O 31%", "motion": "bends B₂O₅ groups"}, {"frequency_cm-1": 743, "symmetry": "Bu (⊥ b)", "relative_intensity": 4, "raman_active": false, "kinetic_energy": "B 70%, O 30%", "motion": "bends B₂O₅ groups"}, {"frequency_cm-1": 744, "symmetry": "Au (∥ b)", "relative_intensity": 0, "raman_active": false, "kinetic_energy": "B 70%, O 30%", "motion": "bends B₂O₅ groups"}, {"frequency_cm-1": 748, "symmetry": "Ag", "relative_intensity": null, "raman_active": true, "kinetic_energy": "B 69%, O 30%", "motion": "bends B₂O₅ groups"}, {"frequency_cm-1": 749, "symmetry": "Bu (⊥ b)", "relative_intensity": 0, "raman_active": false, "kinetic_energy": "B 68%, O 32%", "motion": "bends B₂O₅ groups"}, {"frequency_cm-1": 751, "symmetry": "Bg", "relative_intensity": null, "raman_active": true, "kinetic_energy": "B 73%, O 26%", "motion": "bends B₂O₅ groups"}, {"frequency_cm-1": 754, "symmetry": "Ag", "relative_intensity": null, "raman_active": true, "kinetic_energy": "B 72%, O 27%", "motion": "bends B₂O₅ groups"}, {"frequency_cm-1": 754, "symmetry": "Au (∥ b)", "relative_intensity": 0, "raman_active": false, "kinetic_energy": "B 70%, O 30%", "motion": "bends B₂O₅ groups"}, {"frequency_cm-1": 756, "symmetry": "Bg", "relative_intensity": null, "raman_active": true, "kinetic_energy": "B 71%, O 29%", "motion": "bends B₂O₅ groups"}, {"frequency_cm-1": 823, "symmetry": "Au (∥ b)", "relative_intensity": 2, "raman_active": false, "kinetic_energy": "O 78%, B 22%", "motion": "stretches B–O symmetrically"}, {"frequency_cm-1": 824, "symmetry": "Bu (⊥ b)", "relative_intensity": 0, "raman_active": false, "kinetic_energy": "O 79%, B 21%", "motion": "stretches B–O symmetrically"}, {"frequency_cm-1": 827, "symmetry": "Ag", "relative_intensity": null, "raman_active": true, "kinetic_energy": "O 77%, B 23%", "motion": "stretches B–O symmetrically"}, {"frequency_cm-1": 828, "symmetry": "Bg", "relative_intensity": null, "raman_active": true, "kinetic_energy": "O 78%, B 22%", "motion": "stretches B–O symmetrically"}, {"frequency_cm-1": 829, "symmetry": "Au (∥ b)", "relative_intensity": 0, "raman_active": false, "kinetic_energy": "O 80%, B 20%", "motion": "stretches B–O symmetrically"}, {"frequency_cm-1": 831, "symmetry": "Bg", "relative_intensity": null, "raman_active": true, "kinetic_energy": "O 79%, B 21%", "motion": "stretches B–O symmetrically"}, {"frequency_cm-1": 836, "symmetry": "Bu (⊥ b)", "relative_intensity": 0, "raman_active": false, "kinetic_energy": "O 78%, B 21%", "motion": "stretches B–O symmetrically"}, {"frequency_cm-1": 836, "symmetry": "Ag", "relative_intensity": null, "raman_active": true, "kinetic_energy": "O 78%, B 21%", "motion": "stretches B–O symmetrically"}, {"frequency_cm-1": 969, "symmetry": "Bu (⊥ b)", "relative_intensity": 0, "raman_active": false, "kinetic_energy": "O 98%", "motion": "stretches B–O"}, {"frequency_cm-1": 969, "symmetry": "Au (∥ b)", "relative_intensity": 0, "raman_active": false, "kinetic_energy": "O 98%", "motion": "stretches B–O"}, {"frequency_cm-1": 970, "symmetry": "Ag", "relative_intensity": null, "raman_active": true, "kinetic_energy": "O 98%", "motion": "stretches B–O"}, {"frequency_cm-1": 970, "symmetry": "Bg", "relative_intensity": null, "raman_active": true, "kinetic_energy": "O 98%", "motion": "stretches B–O"}, {"frequency_cm-1": 971, "symmetry": "Bu (⊥ b)", "relative_intensity": 1, "raman_active": false, "kinetic_energy": "O 99%", "motion": "stretches B–O"}, {"frequency_cm-1": 972, "symmetry": "Ag", "relative_intensity": null, "raman_active": true, "kinetic_energy": "O 99%", "motion": "stretches B–O"}, {"frequency_cm-1": 973, "symmetry": "Au (∥ b)", "relative_intensity": 0, "raman_active": false, "kinetic_energy": "O 99%", "motion": "stretches B–O"}, {"frequency_cm-1": 973, "symmetry": "Bg", "relative_intensity": null, "raman_active": true, "kinetic_energy": "O 99%", "motion": "stretches B–O"}, {"frequency_cm-1": 1091, "symmetry": "Bu (⊥ b)", "relative_intensity": 100, "raman_active": false, "kinetic_energy": "B 62%, O 38%", "motion": "stretches B–O"}, {"frequency_cm-1": 1093, "symmetry": "Au (∥ b)", "relative_intensity": 0, "raman_active": false, "kinetic_energy": "B 61%, O 39%", "motion": "stretches B–O"}, {"frequency_cm-1": 1094, "symmetry": "Bg", "relative_intensity": null, "raman_active": true, "kinetic_energy": "B 62%, O 38%", "motion": "stretches B–O"}, {"frequency_cm-1": 1097, "symmetry": "Ag", "relative_intensity": null, "raman_active": true, "kinetic_energy": "B 61%, O 38%", "motion": "stretches B–O"}, {"frequency_cm-1": 1098, "symmetry": "Ag", "relative_intensity": null, "raman_active": true, "kinetic_energy": "B 63%, O 37%", "motion": "stretches B–O"}, {"frequency_cm-1": 1100, "symmetry": "Bu (⊥ b)", "relative_intensity": 7, "raman_active": false, "kinetic_energy": "B 61%, O 39%", "motion": "stretches B–O"}, {"frequency_cm-1": 1101, "symmetry": "Au (∥ b)", "relative_intensity": 0, "raman_active": false, "kinetic_energy": "B 63%, O 36%", "motion": "stretches B–O"}, {"frequency_cm-1": 1105, "symmetry": "Bg", "relative_intensity": null, "raman_active": true, "kinetic_energy": "B 64%, O 36%", "motion": "stretches B–O"}, {"frequency_cm-1": 1230, "symmetry": "Au (∥ b)", "relative_intensity": 17, "raman_active": false, "kinetic_energy": "B 67%, O 33%", "motion": "stretches B–O symmetrically"}, {"frequency_cm-1": 1233, "symmetry": "Ag", "relative_intensity": null, "raman_active": true, "kinetic_energy": "B 68%, O 32%", "motion": "stretches B–O symmetrically"}, {"frequency_cm-1": 1235, "symmetry": "Bg", "relative_intensity": null, "raman_active": true, "kinetic_energy": "B 68%, O 32%", "motion": "stretches B–O symmetrically"}, {"frequency_cm-1": 1236, "symmetry": "Bu (⊥ b)", "relative_intensity": 0, "raman_active": false, "kinetic_energy": "B 68%, O 32%", "motion": "stretches B–O symmetrically"}, {"frequency_cm-1": 1253, "symmetry": "Ag", "relative_intensity": null, "raman_active": true, "kinetic_energy": "B 67%, O 33%", "motion": "stretches B–O symmetrically"}, {"frequency_cm-1": 1257, "symmetry": "Bu (⊥ b)", "relative_intensity": 7, "raman_active": false, "kinetic_energy": "B 68%, O 32%", "motion": "stretches B–O symmetrically"}, {"frequency_cm-1": 1258, "symmetry": "Bg", "relative_intensity": null, "raman_active": true, "kinetic_energy": "B 67%, O 33%", "motion": "stretches B–O symmetrically"}, {"frequency_cm-1": 1260, "symmetry": "Au (∥ b)", "relative_intensity": 0, "raman_active": false, "kinetic_energy": "B 68%, O 32%", "motion": "stretches B–O symmetrically"}, {"frequency_cm-1": 1346, "symmetry": "Bg", "relative_intensity": null, "raman_active": true, "kinetic_energy": "B 74%, O 26%", "motion": "stretches B–O antisymmetrically"}, {"frequency_cm-1": 1347, "symmetry": "Bu (⊥ b)", "relative_intensity": 0, "raman_active": false, "kinetic_energy": "B 74%, O 26%", "motion": "stretches B–O antisymmetrically"}, {"frequency_cm-1": 1348, "symmetry": "Ag", "relative_intensity": null, "raman_active": true, "kinetic_energy": "B 74%, O 26%", "motion": "stretches B–O antisymmetrically"}, {"frequency_cm-1": 1350, "symmetry": "Au (∥ b)", "relative_intensity": 11, "raman_active": false, "kinetic_energy": "B 74%, O 26%", "motion": "stretches B–O antisymmetrically"}, {"frequency_cm-1": 1354, "symmetry": "Ag", "relative_intensity": null, "raman_active": true, "kinetic_energy": "B 74%, O 26%", "motion": "stretches B–O antisymmetrically"}, {"frequency_cm-1": 1359, "symmetry": "Bu (⊥ b)", "relative_intensity": 56, "raman_active": false, "kinetic_energy": "B 74%, O 26%", "motion": "stretches B–O antisymmetrically"}, {"frequency_cm-1": 1360, "symmetry": "Au (∥ b)", "relative_intensity": 2, "raman_active": false, "kinetic_energy": "B 73%, O 26%", "motion": "stretches B–O antisymmetrically"}, {"frequency_cm-1": 1362, "symmetry": "Bg", "relative_intensity": null, "raman_active": true, "kinetic_energy": "B 73%, O 27%", "motion": "stretches B–O antisymmetrically"}, {"frequency_cm-1": 1385, "symmetry": "Au (∥ b)", "relative_intensity": 78, "raman_active": false, "kinetic_energy": "B 75%, O 25%", "motion": "stretches B–O antisymmetrically"}, {"frequency_cm-1": 1395, "symmetry": "Ag", "relative_intensity": null, "raman_active": true, "kinetic_energy": "B 75%, O 25%", "motion": "stretches B–O antisymmetrically"}, {"frequency_cm-1": 1401, "symmetry": "Bu (⊥ b)", "relative_intensity": 0, "raman_active": false, "kinetic_energy": "B 74%, O 26%", "motion": "stretches B–O antisymmetrically"}, {"frequency_cm-1": 1412, "symmetry": "Bg", "relative_intensity": null, "raman_active": true, "kinetic_energy": "B 74%, O 26%", "motion": "stretches B–O antisymmetrically"}, {"frequency_cm-1": 1418, "symmetry": "Ag", "relative_intensity": null, "raman_active": true, "kinetic_energy": "B 74%, O 26%", "motion": "stretches B–O antisymmetrically"}, {"frequency_cm-1": 1467, "symmetry": "Bu (⊥ b)", "relative_intensity": 0, "raman_active": false, "kinetic_energy": "B 73%, O 27%", "motion": "stretches B–O antisymmetrically"}, {"frequency_cm-1": 1468, "symmetry": "Bg", "relative_intensity": null, "raman_active": true, "kinetic_energy": "B 72%, O 28%", "motion": "stretches B–O antisymmetrically"}, {"frequency_cm-1": 1471, "symmetry": "Au (∥ b)", "relative_intensity": 0, "raman_active": false, "kinetic_energy": "B 72%, O 28%", "motion": "stretches B–O antisymmetrically"}]}, "ground_state": {"method": "r²SCAN", "program": "dft", "energy_above_hull_meV_per_atom": 2, "magnetic_order": "none"}, "notes_on_the_results": {"notes": ["The Born charges, as means over directions and each element's atoms, are 2.64 for Ba, 2.40 for Ca, 1.99 for B and −1.80 for O. A line's dipole needn't follow from the mean Born charges, since their principal values run from 0.50 to 2.92 for B and from −2.70 to −0.92 for O.", "The polar mode at 15 cm⁻¹ is so soft that a small error in the forces would move it far.", "The lowest vibration at Γ, at 25i cm⁻¹, is too near zero to tell whether the crystal would distort."]}, "run_times": {"this_property": ["r²SCAN DFPT Γ-point phonons, permittivity and Born charges with their ground state (72 atoms, 10 k-points, further k-points of its own for the field's response): 13 min on 16 vCPUs (AMD EPYC)."]}}